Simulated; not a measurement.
{"material": "amorphous SiO₂/largely crystalline HfO₂ with an oxide layer of 50% Sr and 50% Ti", "family": "dipole layers between amorphous silica and largely crystalline hafnia", "design": {"dopant": "Sr", "codopant": "Ti", "share": 50}, "added_cations_1e14_per_cm2": {"Sr": 3.63, "Ti": 3.63}, "method": "Learned potentials made this structure. NEP89 quenched the two films, and PET-MAD relaxed them, and then, with every mass set to 25 u, melted the middle of the stack at 5000 K, held it at 3200 K for 4.5 ps, cooled it to 1400 K in 9 ps and then to 100 K, and relaxed it. r²SCAN at 500 eV (PAW, Γ point, dipole correction) then relaxed it for up to 12 steps, towards 0.12 eV/Å. Atoms tagged 0 stayed where the potentials put them, and those tagged 2 moved as one body. The undoped stacks' and crystalline oxides' values were calculated beforehand in the DFT code, with the same PAW files. A threshold shift is the vacuum step of a blank, which is the same stack with a layer of HfO₂, less this stack's.", "check_against_measurements": "This method missed its check: for six elements, differences between mean shifts were 0.32 V off, where 0.25 was allowed and predicting no change gives 0.44. That supports a large change's direction, and not its size. The other quantities are unchecked. Measured with Sr alone, in other stacks: the most negative of five caps of unknown dose (Kirsch et al., Applied Physics Letters, 2008), whose shifts were 0.25 to 0.6 V in size (Sivasubramani et al., VLSI Symposium 2007). Measured with Ti alone, in other stacks: about +0.25 V for 1 nm of its oxide (Maeng et al., Applied Physics Letters 96, 082905, 2010).", "limits": "There is no silicon channel, gate metal or fixed charge, and the layer was put at the interface by hand. The potentials have no explicit long-range electrostatics. PET-MAD's energies favour large dipoles more than r²SCAN's do, so it probably exaggerates differences between layers. The slab's free faces can set its gap. The melt's height is fixed by an assumed volume for each oxide, which the added thickness mostly repeats.", "note": "This is one small glass. Its step scatters from glass to glass by 0.6 to 1.2 V, depending on the layer, so only the mean of many is a prediction. A state's shares are as the DFT code divides it among the atoms, and another division would give other shares.", "zero_of_the_shifts": "The blank only adds HfO₂ to HfO₂, which should shift nothing, yet its vacuum step lies 0.26 ± 0.05 V from that of the stack with no layer, for an unknown cause. So the zero of these shifts is unsure by about that much, and those from the blank were mostly more negative than the measured ones.", "threshold_shift_of_all_cells_V": {"mean": -0.597, "standard_error": 0.075, "cells": 128, "mean_from_the_stack_with_no_layer": -0.332}, "r2SCAN": {"vacuum_step_hafnia_less_silica_eV": 0.343, "slab_gap_eV": 3.722, "highest_filled_state_shares": {"O": 0.96, "Si": 0.0, "Hf": 0.04, "Sr": 0.0, "Ti": 0.0}, "lowest_empty_state_shares": {"O": 0.55, "Si": 0.2, "Hf": 0.02, "Sr": 0.02, "Ti": 0.22}, "threshold_shift_V": -2.134, "largest_force_left_eV_per_angstrom": 1.69, "dopants": {"Sr": {"effective_coordination_number": 5.24, "oxygen_bond_angstrom": 2.523, "share_of_its_oxygens_on_Si": 0.19, "share_of_its_oxygens_on_Hf": 0.62}, "Ti": {"effective_coordination_number": 4.27, "oxygen_bond_angstrom": 1.878, "share_of_its_oxygens_on_Si": 0.06, "share_of_its_oxygens_on_Hf": 0.71}}, "Si_O_Si_bridges": 48, "oxygens_on_one_Si": 1, "O_O_bonds": 0}, "structure_from_the_learned_potentials": {"cell_angstrom": [10.5, 10.5, 29.0], "elements": "O O Si O Si O Si O O O O Si O Si O O Si O O O O O O Si O O O O Si O O O Si Si Si O O Si O O Si O Si O O Si Si O O Si O Si Si O Si Si O O O O O O O O O O O Si O O Si Si Hf O O Hf O Hf Hf O O O O O O Hf O Hf O O O O O Hf Hf O Hf Hf O O Hf Hf O O Hf Hf Hf O O Hf O Hf O O O O O O Hf Hf O O O Hf O Hf O O O O O O O O O O O O Hf O O O Hf Hf O O Sr Sr O Sr O Ti O O O O O Ti O O Sr Ti O Ti", "tags": "11100011000100101010111111001111011110100100110001010000101110011011010122222211221222221121222212211121121121211122221212121121112111112112112111111111111111111111", "positions_angstrom": [[7.03, 2.698, 10.439], [3.478, 7.807, 11.398], [0.568, 6.242, 10.911], [10.055, 2.446, 8.99], [4.059, 4.326, 6.04], [10.076, 6.903, 7.832], [3.394, 6.208, 11.385], [4.784, 9.947, 11.78], [9.13, 8.247, 5.953], [6.52, 6.773, 7.795], [8.006, 0.011, 5.885], [4.388, 8.865, 10.614], [5.602, 4.932, 5.974], [1.937, 6.441, 5.732], [1.157, 7.293, 9.8], [5.473, 0.71, 6.623], [6.299, 5.449, 11.922], [7.048, 4.171, 8.027], [7.206, 6.769, 12.261], [9.766, 10.467, 7.738], [8.94, 0.405, 10.202], [5.604, 8.072, 9.955], [3.6, 9.566, 9.386], [3.013, 0.577, 9.348], [4.839, 3.472, 9.368], [9.807, 6.932, 11.652], [3.003, 5.303, 5.194], [2.064, 6.485, 7.357], [8.926, 0.192, 11.79], [6.807, 4.05, 12.634], [2.073, 3.4, 9.348], [4.677, 5.662, 12.28], [3.913, 1.186, 6.467], [8.358, 7.663, 11.461], [6.39, 3.859, 9.473], [3.968, 1.426, 10.348], [1.86, 5.919, 11.93], [9.46, 9.825, 6.248], [6.484, 5.241, 10.331], [7.665, 1.368, 8.08], [1.809, 9.397, 5.99], [8.072, 7.76, 9.852], [6.841, 5.403, 6.972], [6.835, 9.361, 7.999], [8.38, 9.183, 12.092], [0.566, 3.319, 9.948], [6.793, 7.977, 8.854], [0.389, 10.054, 5.464], [3.007, 0.001, 5.757], [4.186, 0.964, 11.865], [3.948, 2.685, 5.748], [3.444, 4.21, 9.057], [1.074, 7.456, 8.193], [0.328, 6.162, 5.427], [9.141, 1.09, 8.754], [9.542, 6.713, 6.305], [10.479, 0.325, 12.333], [3.537, 4.511, 7.521], [3.463, 5.577, 9.916], [5.379, 1.849, 12.531], [0.07, 4.842, 10.231], [3.166, 1.264, 7.912], [1.465, 8.93, 7.552], [0.721, 2.607, 11.411], [4.217, 8.254, 15.312], [2.218, 7.992, 5.228], [7.965, 1.371, 12.479], [6.831, 2.503, 12.053], [8.254, 5.712, 6.192], [1.562, 0.525, 10.112], [6.946, 0.243, 7.129], [1.248, 1.083, 11.633], [9.85, 8.775, 23.368], [2.847, 2.278, 21.8], [8.095, 4.682, 23.795], [8.099, 0.868, 22.28], [9.845, 2.28, 21.797], [4.598, 0.868, 22.283], [4.571, 5.095, 18.322], [8.075, 1.121, 20.098], [2.847, 7.526, 21.783], [1.098, 9.92, 23.8], [6.244, 9.033, 17.993], [8.102, 9.924, 23.801], [9.849, 4.998, 21.981], [6.349, 8.777, 23.372], [6.347, 10.252, 21.991], [1.1, 6.113, 22.263], [8.018, 10.445, 16.255], [1.105, 3.604, 19.559], [4.595, 9.923, 23.806], [8.185, 8.818, 19.618], [9.854, 7.526, 21.78], [2.849, 3.531, 23.381], [6.348, 3.534, 23.376], [8.096, 2.238, 23.752], [2.852, 2.575, 19.738], [9.847, 3.532, 23.379], [9.85, 10.252, 21.985], [0.801, 5.699, 16.046], [4.624, 10.316, 18.518], [8.168, 5.094, 18.403], [4.6, 2.236, 23.757], [4.648, 1.121, 20.171], [6.363, 7.756, 19.669], [1.098, 0.867, 22.279], [9.823, 2.447, 19.644], [1.103, 6.419, 20.179], [1.098, 7.477, 23.739], [9.958, 7.668, 19.632], [1.099, 4.676, 23.797], [1.102, 4.477, 17.575], [9.665, 3.653, 17.875], [9.829, 6.305, 18.088], [6.348, 4.999, 21.975], [8.101, 7.484, 23.734], [6.344, 2.279, 21.796], [2.85, 4.996, 21.983], [2.781, 7.549, 19.63], [8.099, 6.117, 22.261], [8.087, 3.644, 19.866], [4.6, 4.68, 23.797], [8.152, 6.346, 20.118], [2.848, 8.774, 23.371], [1.032, 1.123, 20.143], [7.987, 10.329, 18.192], [1.094, 2.233, 23.753], [6.37, 3.733, 17.941], [4.546, 6.323, 20.077], [4.973, 5.237, 16.166], [6.35, 7.529, 21.782], [2.814, 6.124, 18.076], [1.618, 0.303, 16.315], [2.847, 1.092, 18.395], [10.204, 8.832, 17.806], [6.362, 6.331, 18.254], [4.602, 7.483, 23.734], [4.085, 2.465, 15.391], [6.369, 2.463, 19.69], [2.848, 10.251, 21.987], [3.103, 3.566, 17.816], [4.552, 8.818, 19.89], [4.599, 6.115, 22.262], [1.079, 10.33, 18.409], [7.242, 2.707, 15.207], [2.658, 0.987, 12.5], [2.95, 6.155, 15.073], [9.601, 1.862, 15.868], [4.628, 3.661, 19.836], [6.645, 7.49, 16.011], [1.486, 8.159, 15.558], [2.899, 9.229, 16.088], [7.776, 5.206, 16.316], [1.275, 2.972, 16.24], [6.305, 1.069, 18.203], [9.832, 0.969, 18.188], [2.845, 8.956, 17.966], [2.863, 1.941, 16.493], [1.16, 8.913, 19.876], [4.186, 0.156, 16.52], [5.982, 0.747, 15.146], [6.457, 4.044, 16.087], [9.034, 7.569, 15.431], [10.415, 7.393, 16.373]]}, "structure_after_r2SCAN": {"cell_angstrom": [10.5, 10.5, 29.0], "elements": "O O Si O Si O Si O O O O Si O Si O O Si O O O O O O Si O O O O Si O O O Si Si Si O O Si O O Si O Si O O Si Si O O Si O Si Si O Si Si O O O O O O O O O O O Si O O Si Si Hf O O Hf O Hf Hf O O O O O O Hf O Hf O O O O O Hf Hf O Hf Hf O O Hf Hf O O Hf Hf Hf O O Hf O Hf O O O O O O Hf Hf O O O Hf O Hf O O O O O O O O O O O O Hf O O O Hf Hf O O Sr Sr O Sr O Ti O O O O O Ti O O Sr Ti O Ti", "tags": "11100011000100101010111111001111011110100100110001010000101110011011010122222211221222221121222212211121121121211122221212121121112111112112112111111111111111111111", "positions_angstrom": [[7.123, 2.844, 10.609], [3.404, 7.874, 11.306], [0.536, 6.222, 10.886], [10.055, 2.446, 8.99], [4.059, 4.326, 6.04], [10.076, 6.903, 7.832], [3.348, 6.281, 11.282], [4.778, 9.983, 11.758], [9.13, 8.247, 5.953], [6.52, 6.773, 7.795], [8.006, 0.011, 5.885], [4.394, 8.905, 10.588], [5.602, 4.932, 5.974], [1.937, 6.441, 5.732], [1.127, 7.298, 9.791], [5.473, 0.71, 6.623], [6.238, 5.539, 11.867], [7.048, 4.171, 8.027], [7.133, 6.863, 12.235], [9.766, 10.467, 7.738], [9.026, 0.331, 10.15], [5.604, 8.084, 9.952], [3.646, 9.6, 9.333], [3.004, 0.582, 9.345], [4.882, 3.501, 9.399], [9.765, 6.869, 11.624], [3.003, 5.303, 5.194], [2.064, 6.485, 7.357], [8.954, 0.154, 11.739], [6.688, 4.226, 12.689], [2.098, 3.4, 9.35], [4.612, 5.736, 12.173], [3.913, 1.186, 6.467], [8.351, 7.652, 11.448], [6.455, 3.876, 9.547], [3.932, 1.456, 10.322], [1.851, 5.908, 11.865], [9.46, 9.825, 6.248], [6.482, 5.328, 10.287], [7.665, 1.368, 8.08], [1.809, 9.397, 5.99], [8.078, 7.755, 9.831], [6.841, 5.403, 6.972], [6.835, 9.361, 7.999], [8.427, 9.154, 12.061], [0.582, 3.311, 9.938], [6.793, 7.977, 8.854], [0.389, 10.054, 5.464], [3.007, 0.001, 5.757], [4.19, 1.02, 11.84], [3.948, 2.685, 5.748], [3.479, 4.206, 9.066], [1.074, 7.456, 8.193], [0.328, 6.162, 5.427], [9.141, 1.09, 8.754], [9.542, 6.713, 6.305], [10.5, 0.317, 12.335], [3.537, 4.511, 7.521], [3.442, 5.628, 9.826], [5.376, 1.896, 12.43], [0.07, 4.833, 10.173], [3.166, 1.264, 7.912], [1.465, 8.93, 7.552], [0.73, 2.6, 11.398], [4.248, 7.812, 14.724], [2.218, 7.992, 5.228], [7.986, 1.276, 12.364], [6.883, 2.562, 12.337], [8.254, 5.712, 6.192], [1.551, 0.504, 10.091], [6.946, 0.243, 7.129], [1.256, 1.073, 11.612], [9.929, 8.291, 22.734], [2.926, 1.794, 21.166], [8.174, 4.198, 23.161], [8.178, 0.384, 21.646], [9.924, 1.796, 21.163], [4.676, 0.384, 21.649], [4.653, 4.64, 17.738], [8.165, 0.65, 19.441], [2.926, 7.042, 21.149], [1.177, 9.436, 23.166], [6.371, 8.586, 17.341], [8.18, 9.44, 23.167], [9.928, 4.514, 21.346], [6.428, 8.293, 22.738], [6.426, 9.769, 21.357], [1.179, 5.63, 21.629], [8.162, 10.176, 15.652], [1.183, 3.144, 18.947], [4.674, 9.439, 23.172], [8.251, 8.372, 19.036], [9.932, 7.042, 21.146], [2.928, 3.047, 22.747], [6.427, 3.05, 22.742], [8.175, 1.754, 23.118], [2.94, 2.116, 19.133], [9.926, 3.048, 22.745], [9.929, 9.768, 21.351], [0.788, 5.297, 15.478], [4.718, 9.852, 17.874], [8.226, 4.638, 17.76], [4.679, 1.752, 23.122], [4.728, 0.645, 19.528], [6.455, 7.3, 19.043], [1.178, 0.383, 21.645], [9.909, 2.018, 19.026], [1.172, 5.944, 19.512], [1.177, 6.994, 23.105], [10.012, 7.22, 19.025], [1.178, 4.192, 23.163], [1.174, 4.078, 16.995], [9.759, 3.246, 17.254], [9.823, 5.924, 17.452], [6.427, 4.515, 21.341], [8.18, 7.0, 23.1], [6.423, 1.795, 21.162], [2.929, 4.512, 21.349], [2.846, 7.094, 19.0], [8.178, 5.633, 21.627], [8.137, 3.177, 19.212], [4.679, 4.196, 23.163], [8.224, 5.874, 19.484], [2.927, 8.291, 22.737], [1.127, 0.663, 19.508], [8.121, 9.89, 17.592], [1.173, 1.749, 23.119], [6.414, 3.248, 17.236], [4.603, 5.854, 19.444], [5.053, 4.884, 15.561], [6.429, 7.045, 21.148], [2.901, 5.691, 17.414], [1.672, -0.062, 15.706], [2.942, 0.657, 17.767], [10.192, 8.461, 17.213], [6.435, 5.866, 17.642], [4.681, 6.999, 23.1], [4.279, 2.124, 14.94], [6.445, 1.984, 19.059], [2.927, 9.767, 21.353], [3.177, 3.146, 17.252], [4.643, 8.348, 19.232], [4.678, 5.631, 21.628], [1.163, 9.894, 17.801], [7.153, 2.498, 14.103], [2.654, 1.002, 12.475], [2.964, 5.737, 14.617], [9.869, 1.347, 15.197], [4.74, 3.195, 19.23], [6.656, 7.018, 15.366], [1.496, 7.78, 14.998], [2.953, 8.82, 15.464], [7.81, 4.743, 15.661], [1.416, 2.629, 15.607], [6.389, 0.609, 17.553], [9.947, 0.574, 17.56], [2.911, 8.526, 17.34], [2.96, 1.558, 15.923], [1.229, 8.45, 19.241], [4.25, -0.284, 15.88], [6.129, 0.295, 14.645], [6.431, 3.676, 15.415], [9.05, 7.205, 14.805], [10.421, 7.004, 15.77]]}, "run_times": ["melt and quench of 2 cells with the learned potential PET-MAD, 64 runs (164 atoms): 2,207 to 5,026 s each on 4 vCPUs (AMD EPYC, Intel Xeon).", "r²SCAN relaxation, 128 runs (164 atoms): 118 to 1,129 s each on 16 vCPUs (AMD EPYC, Intel Xeon).", "HSE06 single point, 4 runs (164 atoms): 443 to 894 s each on 16 vCPUs (AMD EPYC, Intel Xeon)."]}